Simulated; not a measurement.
{"formula": "LaY5Al3", "space_group": "P-62m", "property": "Bader charges", "method": {"name": "r²SCAN, with Bader's analysis of the density", "program": "our DFT code", "known_error": "In our tests on over 100 crystals, our DFT code's and VASP's mean charges of an element differed by 0.01 e in the median, and by about 0.3 e at most, in perchlorates, where our DFT code's match a calculation with all the electrons."}, "notes": ["Sites are numbered by element in the order of the structure's list, and are given only where an element's atoms differ by 0.05 e or more.", "A Bader charge is not an oxidation state: in a salt it's usually smaller, and in an alloy it also counts how the atoms share the space.", "Our own script averages the atoms' charges, and gives any maximum of the density on a bond between two like atoms of a non-metal or metalloid to those atoms.", "Electrons between the atoms, as in an electride, count as an atom's unless the density has a maximum there."], "caution": "The crystal's structure or ground state is in some doubt; see the notes after the results.", "values": {"mean_charges_e": {"La": 0.52, "Y": 1.21, "Al": -2.2}, "charges_of_unlike_sites_e": {"Y1": 1.23, "Y2": 1.25, "Y3": 1.18, "Al1": -2.15, "Al2": -2.24}, "mean_basin_volumes_Å3": {"La": 27.9, "Y": 20.2, "Al": 38.9}}, "structure": {"cell": {"a": 9.18, "c": 6.723}, "sites": [["La", "2e", 0, 0, 0.2235], ["Y", "3f", 0.3398, 0, 0], ["Y", "3g", 0.6847, 0, 0.5], ["Y", "4h", "1/3", "2/3", 0.2581], ["Al", "3f", 0.6653, 0, 0], ["Al", "3g", 0.3549, 0, 0.5]], "relaxed_in": "r²SCAN", "starting_structure": "a calculated one from the Alexandria database"}, "ground_state": {"method": "r²SCAN", "program": "our DFT code", "energy_above_hull_meV_per_atom": 25, "magnetic_order": "ferromagnetic", "kind_of_order_is_decided_in_this_method": false}, "notes_on_the_results": {"notes": ["The remaining notes are on the crystal's structure and ground state.", "The crystal's relaxation began in space group P6_3/mcm with 18 atoms in the primitive cell, and didn't keep that symmetry.", "The magnetic order is undecided, since the lowest states are too close to rank with confidence. DFT often gives a metal weak moments that the real one lacks, so this one's may not be real."]}, "run_times": {"this_property": ["Our DFT code, r²SCAN single point with Bader charges (36 atoms, 144 k-points, spin-polarised): 3.1 min on 16 vCPUs (AMD EPYC)."]}}